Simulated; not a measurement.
{"formula": "Ti2GaAl6", "space_group": "C2/m", "property": "relaxed structure and formation energy", "method": {"name": "r²SCAN", "program": "dft", "known_error": "On alloys and other crystals with few anions or none in our tests, it missed measured formation enthalpies by 0.05 eV per atom and volumes by 1.5% on average. Its competing phases and elements may have used any of our builds. Put on one zero, their energies agreed within 0.13 meV per atom in nine of ten, but about one magnetic run in fifty ended in another state."}, "notes": ["A learned potential took the relaxation's first steps, and DFT finished it. No distortion of lower symmetry was looked for, except any that an order of spins or orbitals brings, so the crystal may be unstable against one.", "The hull is built from a list of measured and predicted phases of these elements, in the same method. Most of those were relaxed by a learned potential and then loosely by DFT, which in a few left the potential's cell as it was.", "In our tests the cohesive energies of 22 transition metals missed by 0.4 eV per atom on average, and a compound carries its elements' errors in proportion.", "The states at the Fermi level are averaged over about 0.1 eV.", "A label such as Al1 counts that element's sites, in the structure's order.", "The formation energy is relative to ω-Ti (lower in r²SCAN than its usual form), α-Ga and fcc Al.", "Our list of phases has no other structure of this formula, so none was compared."], "structure": {"cell": {"a": 12.631, "b": 3.871, "c": 6.226, "beta": 110.47}, "sites": [["Ti", "4i", 0.4459, 0, 0.6863], ["Ga", "2a", 0, 0, 0], ["Al", "4i", 0.104, 0, 0.6564], ["Al", "4i", 0.2223, 0, 0.3491], ["Al", "4i", 0.3303, 0, 0.9976]], "relaxed_in": "r²SCAN", "before_relaxation": {"source": "a calculated one from the Alexandria database", "space_group": "C2/m", "cell": {"a": 12.781, "b": 3.901, "c": 6.248, "beta": 110.76}, "sites": [["Ti", "4i", 0.4454, 0, 0.6848], ["Ga", "2a", 0, 0, 0], ["Al", "4i", 0.1031, 0, 0.6572], ["Al", "4i", 0.2216, 0, 0.3504], ["Al", "4i", 0.3302, 0, 0.9973]]}}, "values": {"formation_energy_eV_per_atom": -0.298, "energy_above_hull_meV_per_atom": 94, "cohesive_energy_eV_per_atom": 4.05, "band_gap_eV": 0.0, "states_at_fermi_level_per_eV_per_atom": 0.34, "unenhanced_sommerfeld_coefficient_mJ_per_K2_per_mol_of_atoms": 0.81, "density_g_per_cm3": 3.81, "volume_Å3_per_atom": 15.84, "magnetic_order": "none", "dimensions_of_bonding": 3, "is_polar": false, "nearest_neighbours_Å": {"Al–Al": 2.62, "Ti–Ga": 2.66}, "neighbours": {"Ti": "2 Ga at 2.66 Å, 9 Al at 2.78 to 2.87 Å and 1 Ti at 3.08 Å [cuboctahedron]", "Ga": "4 Ti at 2.66 Å and 8 Al (6 at 2.88 and 2 at 2.89 Å) [cuboctahedron]", "Al1": "7 Al at 2.67 to 2.93 Å, 4 Ti (2 at 2.78 and 2 at 2.83 Å) and 1 Ga at 2.88 Å [cuboctahedron]", "Al2": "8 Al at 2.62 to 2.96 Å, 3 Ti (2 at 2.83 and 1 at 2.87 Å) and 1 Ga at 2.89 Å [cuboctahedron]", "Al3": "8 Al at 2.80 to 2.96 Å, 2 Ti at 2.81 and 2.82 Å and 2 Ga at 2.88 Å [cuboctahedron]"}, "shortest_distances_of_other_pairs_Å": {"Ga–Ga": 3.87}, "lowest_mixture_of_other_formulas": [{"formula": "TiAl3", "space_group": "I4/mmm", "share_of_atoms": 0.889, "formation_energy_eV_per_atom": -0.44}, {"formula": "Ga", "share_of_atoms": 0.111}], "energy_above_that_mixture_meV_per_atom": 94}, "notes_on_the_results": {"notes": ["No lower state came from starting with parallel or opposed spins."]}, "run_times": {"relaxation_and_ground_state": ["The learned potential PET-MAD, first guess at the structure, which DFT may not use (9 atoms): 11 s on 4 vCPUs (AMD EPYC).", "r²SCAN single point, 5 runs (9 atoms): from 5 s (64 k-points, spin-polarised) to 10 s (288 k-points, light settings) on 4 vCPUs (AMD EPYC), summing to 41 s.", "r²SCAN single point, 8 runs: from 5 s (9 atoms, 243 k-points, spin-polarised, light settings) to 15 s (18 atoms, 144 k-points, spin-polarised, light settings) on 16 vCPUs (AMD EPYC), summing to 71 s.", "r²SCAN relaxation, 2 runs (9 atoms): 9 s (270 k-points, 6 steps) and 13 s (640 k-points, 5 steps) on 16 vCPUs (AMD EPYC).", "r²SCAN single point with band energies (9 atoms, 360 k-points, bands at 463 k-points): 9 s on 16 vCPUs (AMD EPYC).", "Together these used 31 vCPU-minutes."]}}